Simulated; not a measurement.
{"formula": "Ca3BiN", "space_group": "Pm-3m", "property": "quasiparticle band gap", "method": {"name": "G₀W₀ from r²SCAN, without phonons or spin–orbit coupling, but for the values that name the coupling", "program": "dft", "known_error": "In our tests on nine simple compounds of Tl, Pb or Bi, G₀W₀ from r²SCAN was 0.3 eV too wide on average with spin–orbit coupling."}, "notes": ["For the gap with spin–orbit coupling, each band edge is moved as the coupling moves it in r²SCAN.", "The DFT code gives the quasiparticle levels, and our own scripts extrapolate them in plane waves and k-points and interpolate them onto a denser mesh of k-points.", "The remaining notes are on the crystal's structure and ground state.", "The ground state's two gaps alone don't show whether spin–orbit coupling has inverted the bands."], "values": {"band_gap_eV": 1.41, "gap_type": "direct", "valence_top_at": "Γ", "conduction_bottom_at": "Γ", "least_direct_gap_eV": 1.41, "numerical_error_eV": 0.06, "quasiparticle_weight_at_valence_top": 0.75, "quasiparticle_weight_at_conduction_bottom": 0.77, "gap_between_the_same_states_in_r²SCAN_eV": 0.73, "gap_between_the_same_states_with_bare_exchange_eV": 6.4, "band_gap_with_spin_orbit_eV": 1.07, "least_direct_gap_with_spin_orbit_eV": 1.07}, "structure": {"cell": {"a": 4.885}, "sites": [["Ca", "3c", 0, 0.5, 0.5], ["Bi", "1a", 0, 0, 0], ["N", "1b", 0.5, 0.5, 0.5]], "relaxed_in": "r²SCAN", "starting_structure": "a measured one from the Crystallography Open Database"}, "ground_state": {"method": "r²SCAN", "program": "dft", "energy_above_hull_meV_per_atom": 0, "band_gap_eV": 0.73, "band_gap_with_spin_orbit_eV": 0.39, "magnetic_order": "none"}, "notes_on_the_results": {"notes": ["On 256 k-points, with the screening and the empty bands cut off at 100 eV, G₀W₀'s gap is an unconverged 1.15 eV. Extrapolating the mesh, from 125 and 256 points, changes that by +0.01 eV. Extrapolating the basis, by runs with harder PAW files and cutoffs of up to 400 eV on a coarser mesh, and by a remainder that is fitted to higher cutoffs in small cells, changes it by +0.25 eV. The numerical error is about ±0.06 eV, mostly from the basis.", "With the coupling, r²SCAN's least direct gap is 0.39 eV. Its bands are taken not to be inverted, since the states on the gap's two sides don't exchange their weights on the elements."]}, "run_times": {"this_property": ["G₀W₀@r²SCAN quasiparticle energies with their ground state, 6 runs (5 atoms): from 7 s (4 k-points, 290 bands, 100 eV screening cutoff) to 53 s (4 k-points, 2,147 bands, 400 eV screening cutoff) on 4 vCPUs (AMD EPYC), summing to 2.2 min.", "G₀W₀@r²SCAN quasiparticle energies with their ground state (5 atoms, 256 k-points, 290 bands, 100 eV screening cutoff): 19 s on 16 vCPUs (AMD EPYC).", "r²SCAN single point with band energies, 2 runs (5 atoms): 6 s (256 k-points, bands at 24 k-points) and 6 s (128 k-points, bands at 6 k-points) on 4 vCPUs (AMD EPYC).", "r²SCAN+SOC single point with band energies (5 atoms, 128 k-points, with a search for the band edges over many further k-points): 6 s on 16 vCPUs (AMD EPYC).", "r²SCAN+SOC single point with band energies (5 atoms, 128 k-points, bands at 6 k-points): 9 s on 4 vCPUs (AMD EPYC).", "Together these used 17 vCPU-minutes."]}}